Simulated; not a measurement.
{"formula": "Ag4Sn2Se5", "space_group": "R-3m", "property": "orbital make-up of the electronic states", "method": {"name": "r²SCAN+rVV10, with Löwdin's projections of the states", "program": "our DFT code", "known_error": "In our tests on 61 crystals, our DFT code and VASP agreed within 0.05 eV on a centre and 1 point on a share nine times in ten, but another choice of orbitals often changes a share by 10 to 60% of itself, and typically moves a centre by 0.1 eV, or by 0.3 for an early metal's d and 0.7 for a metal's p."}, "notes": ["Our DFT code projects the states on free atoms' orbitals, made orthogonal by Löwdin's method, and our own script averages over energy, so counts and shares are approximate.", "A shell's centre is the mean energy of the middle 80% of its filled states, over all its element's atoms, and its marks are the means around their 10% and 90% points. Its count includes its share of the bonds, so a formally empty shell has one too.", "Energies are from the Fermi level, and states are counted down to −12 eV, or −17 for Sn 5s, Sn 5p and Se 4p. A shell may have gaps between its marks, so its centre is a mean and needn't be a level. Weight in a distant band can pull a mark far out, and the centre too.", "Densities of states are of both spins, and are converged to about 5%, except beside narrow peaks and in dips. Those at the Fermi level are averaged over about 0.1 eV, so beside a steep edge they take in its tail.", "The rest of the states lies in shells that aren't named, such as most elements' outer s, or in no orbital, as between the atoms. Most metals' empty p shells aren't projected on, so their neighbours' counts and shares take in part of that weight.", "These states are calculated without spin–orbit coupling, which would split Se 4p and Sn 5p."], "structure": {"cell": {"a": 4.161, "c": 54.595}, "sites": [["Ag", "6c", 0, 0, 0.086], ["Ag", "6c", 0, 0, 0.1845], ["Sn", "6c", 0, 0, 0.3657], ["Se", "3a", 0, 0, 0], ["Se", "6c", 0, 0, 0.1324], ["Se", "6c", 0, 0, 0.2705]], "relaxed_in": "r²SCAN+rVV10", "starting_structure": "a calculated one from the Alexandria database"}, "values": {"filled_shells": {"Ag 4d": {"electrons_per_atom": 9.8, "centre_eV": -3.88, "lower_mark_eV": -5.0, "upper_mark_eV": -2.2}, "Sn 5s": {"electrons_per_atom": 1.8, "centre_eV": -6.1, "lower_mark_eV": -9.2, "upper_mark_eV": -0.7}, "Sn 5p": {"electrons_per_atom": 1.8, "centre_eV": null, "lower_mark_eV": null, "upper_mark_eV": -1.4}, "Se 4p": {"electrons_per_atom": 4.7, "centre_eV": -3.09, "lower_mark_eV": -5.7, "upper_mark_eV": -0.6}}, "states_at_the_fermi_level_per_eV_per_atom": 0.49, "mean_states_per_eV_per_atom_in_ranges_from_the_fermi_level": {"−1.5 to 0 eV": 0.58, "−0.3 to 0 eV": 0.52, "0 to 0.3 eV": 0.45, "0 to 1.5 eV": 0.15}, "shares_at_the_fermi_level_percent": {"Se 4p": 65, "Ag 4d": 19, "Sn 5s": 10, "Sn 5p": 3, "the rest": 4}, "states_at_the_fermi_level_per_eV_per_atom_of_its_element": {"Ag 4d": 0.25, "Sn 5s": 0.27, "Sn 5p": 0.071, "Se 4p": 0.7}}, "ground_state": {"method": "r²SCAN+rVV10", "program": "our DFT code", "energy_above_hull_meV_per_atom": 137, "magnetic_order": "none"}, "notes_on_the_results": {"notes": ["Part of Sn 5p lies far down, among the s bands, which pull its lower mark down to −13.3 eV, and can pull its centre too, which comes out at −4.67 eV, so neither is given as a value.", "Within 1.5 eV of the Fermi level the density of states, per eV and atom and averaged over about 0.1 eV, is highest (0.69) at −1.15 eV. Within 1.5 eV of the Fermi level it is lowest (0.004) at +0.80 eV."]}, "run_times": {"this_property": ["Our DFT code, r²SCAN+rVV10 single point with density of states (11 atoms, 10×10×10 k-mesh, 18×18×18 k-mesh for the density of states): 62 s on 16 vCPUs (AMD EPYC)."]}}